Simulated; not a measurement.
{"formula": "CsO2", "space_group": "C2/m", "property": "relaxed structure and ground state", "method": {"name": "SCAN", "program": "VASP 6.6.1", "in_general": "The crystal is relaxed with density functional theory in VASP, a plane-wave PAW code, using SCAN, a meta-GGA functional, with spin. DFT starts from a learned potential's guess (PET-MAD or PET-OMat) where that lies near the starting structure, and from the starting structure too where the guess goes far. A few collinear magnetic orders are tried wherever a moment survives, and the relaxation keeps the starting symmetry unless such an order lowers it. All this is at 0 K, for perfectly ordered crystals, without zero-point energy, spin–orbit coupling, a Hubbard U or long-range dispersion forces. VASP gives the energies, forces and stresses, and our own optimiser moves the atoms and the cell, with the stress corrected for the finite cutoff."}, "caution": "Some of these results are doubtful; see the notes after them.", "values": {"volume_Å3_per_atom": 23.25, "density_g_per_cm3": 3.93, "formation_energy_eV_per_atom": -0.975, "band_gap_eV": 0.39, "least_direct_gap_eV": 0.81, "magnetic_order": "ferromagnetic", "net_spin_moment_μB_per_formula_unit": 1.0, "largest_atomic_spin_moment_μB": 0.32}, "structure": {"cell": {"a": 8.409, "b": 4.627, "c": 4.108, "beta": 119.23}, "sites": [["Cs", "2a", 0, 0, 0], ["O", "4i", 0.4091, 0, 0.4131]], "relaxed_in": "SCAN", "starting_structure": "a calculated one from the Materials Project", "before_relaxation": {"space_group": "I4/mmm", "cell": {"a": 4.366, "c": 7.254}, "sites": [["Cs", "2a", 0, 0, 0], ["O", "4e", 0, 0, 0.4077]]}}, "notes_on_the_results": {"notes": ["Relaxed CsO₂: space group C2/m, which is within 0.1 Å of space group Immm, 3 atoms in the primitive cell, 23.25 Å³ per atom, 3.93 g/cm³", "The crystal began in space group I4/mmm with 3 atoms in the primitive cell, and lost some of that symmetry.", "Neighbours: Cs has 10 O (2 at 3.00, 4 at 3.15 and 4 at 3.18 Å). O has 1 O at 1.34 Å and 5 Cs (1 at 3.00, 2 at 3.15 and 2 at 3.18 Å).", "Formation energy: −0.975 eV per atom, from bcc Cs (space group Im-3m) and O₂ molecules.", "Magnetism: ferromagnetic, with a net moment of 1.00 μB per formula unit (μ₀M = 0.167 T). The moments within atomic spheres, whose radii are about 0.4 of each atom's shortest bond and so grow with it, are O 0.32 μB.", "This is the lowest state found from five collinear starts. On the structure to which parallel spins first relaxed, rougher runs with fewer k-points give the states these energies in meV per O, by the share of O–O pairs that are opposed: half at 3.83 Å and half at 4.36 Å, −37; half at 3.83 Å and all at 4.36 Å, −19.9; parallel, 0; all at 3.83 Å and none at 4.36 Å, +42. With each relaxed and with the full k-points, the best other state lies 2.6 meV per O higher. The gap depends on that small lead: on the k-points of the final runs in SCAN, the opposed order at +2.6 meV per O has a gap about 0.3 eV wider than this one's. The list leaves out the state without moments, which lies at +172. In the list, the states at 0 and +42 are metals.", "Parallel spins gain 46 meV per O by a distortion that changes the crystal's symmetry, to which an opposed order led, and the comparison allows for that.", "The list is from before parallel spins gained 46 meV per O, so its differences hold much of that gain, and aren't couplings of the spins.", "Band gap (SCAN): 0.39 eV, indirect, from the zone-boundary point k = (1, 0, 0) to a point near k = (0, 0.5, 0.5). Both edges belong to the minority spin. The least direct gap within one spin is 0.81 eV, at a point near k = (0.54, 0, −0.5). Here k is in the reciprocal axes of the conventional cell."]}, "run_times": {"this_calculation": ["VASP, SCAN single point, 9 runs: from 25 s (3 atoms, 200 k-points, light settings) to 1.9 min (6 atoms, 108 k-points, spin-polarised, light settings) on 4 vCPUs (AMD EPYC), summing to 9.6 min.", "VASP, SCAN single point, 2 runs (6 atoms, 189 k-points, spin-polarised): 85 s to 2.0 min each on 16 vCPUs.", "The learned potential PET-OMat, finite-difference Hessian to precondition DFT's relaxation, 4 runs: from 9 s to 12 s (both of those: 3 atoms) on 4 vCPUs (AMD EPYC), summing to 41 s.", "VASP, SCAN relaxation (3 atoms, 7×7×7 k-mesh, spin-polarised, 3 steps): 2.8 min on 4 vCPUs (AMD EPYC).", "VASP, SCAN relaxation, 3 runs (spin-polarised): from 2.5 min (3 atoms, 12×12×12 k-mesh, 3 steps) to 8.2 min (6 atoms, 64 k-points, 13 steps) on 16 vCPUs, summing to 15 min.", "VASP, SCAN single point with band energies (3 atoms, 300 k-points, bands at 502 k-points, spin-polarised): 4.0 min on 16 vCPUs (Intel Xeon).", "Together these used 6.8 vCPU-hours."]}}